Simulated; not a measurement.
{"formula": "Ba3Te2Br", "space_group": "C2/m", "property": "relaxed structure and formation energy", "method": {"name": "r²SCAN+rVV10", "program": "dft"}, "notes": ["A learned potential took the relaxation's first steps, and DFT finished it. No distortion of lower symmetry was looked for, except any that an order of spins or orbitals brings, so the crystal may be unstable against one.", "The values with spin–orbit coupling rest on a further run, with no atom moved. All the others leave it out.", "The hull is built from a list of measured and predicted phases of these elements, in the same method. Most of those were relaxed by a learned potential and then loosely by DFT, which in a few left the potential's cell as it was.", "The states at the Fermi level are averaged over about 0.1 eV.", "A label such as Ba1 counts that element's sites, in the structure's order.", "The formation energy is relative to bcc Ba, trigonal Te and solid Br₂.", "Our list of phases has no other structure of this formula, so none was compared."], "values": {"formation_energy_eV_per_atom": -2.053, "energy_above_hull_meV_per_atom": 6, "cohesive_energy_eV_per_atom": 4.25, "band_gap_eV": 0.0, "states_at_fermi_level_per_eV_per_atom": 0.35, "unenhanced_sommerfeld_coefficient_mJ_per_K2_per_mol_of_atoms": 0.82, "density_g_per_cm3": 5.11, "volume_Å3_per_atom": 40.48, "magnetic_order": "none", "formation_energy_with_spin_orbit_eV_per_atom": -2.048, "band_gap_with_spin_orbit_eV": 0.0, "states_at_fermi_level_with_spin_orbit_per_eV_per_atom": 0.35, "dimensions_of_bonding": 3, "is_polar": false, "nearest_neighbours_Å": {"Ba–Te": 3.42, "Ba–Br": 3.45}, "neighbours": {"Ba1": "4 Te (2 at 3.42 and 2 at 3.43 Å) and 2 Br at 3.45 Å [BaTe₄Br₂ octahedron]", "Ba2": "4 Te (2 at 3.42 and 2 at 3.43 Å) and 2 Br at 3.45 Å [BaTe₄Br₂ octahedron]", "Te1": "6 Ba (4 at 3.42 and 2 at 3.43 Å)", "Te2": "6 Ba at 3.43 Å", "Te3": "6 Ba (4 at 3.42 and 2 at 3.43 Å)", "Br": "6 Ba at 3.45 Å"}, "lowest_mixture_of_other_formulas": [{"formula": "Ba6Te5Br", "space_group": "C2/m", "share_of_atoms": 0.8, "formation_energy_eV_per_atom": -2.095, "structure_is_from": "Alexandria"}, {"formula": "BaBr2", "space_group": "Pnma", "share_of_atoms": 0.15, "formation_energy_eV_per_atom": -2.556, "structure_is_from": "the Materials Project"}, {"formula": "Ba", "share_of_atoms": 0.05}], "energy_above_that_mixture_meV_per_atom": 6}, "structure": {"cell": {"a": 8.438, "b": 14.61, "c": 8.364, "beta": 109.6}, "sites": [["Ba", "4i", 0.2522, 0, 0.7523], ["Ba", "8j", 0.25, 0.334, 0.7521], ["Te", "2a", 0, 0, 0], ["Te", "2d", 0, 0.5, 0.5], ["Te", "4g", 0, 0.3331, 0], ["Br", "4h", 0, 0.1664, 0.5]], "relaxed_in": "r²SCAN+rVV10", "before_relaxation": {"source": "a calculated one from the Alexandria database", "space_group": "C2/m", "cell": {"a": 8.542, "b": 14.784, "c": 8.482, "beta": 109.54}, "sites": [["Ba", "4i", 0.2555, 0, 0.7552], ["Ba", "8j", 0.2496, 0.3351, 0.7544], ["Te", "2a", 0, 0, 0], ["Te", "2d", 0, 0.5, 0.5], ["Te", "4g", 0, 0.3323, 0], ["Br", "4h", 0, 0.1665, 0.5]]}}, "notes_on_the_results": {"notes": ["Through its 4 Te and 2 Br, each Ba shares edges with 12 Ba, and corners with 6 Ba (Ba–Te/Br–Ba 180°).", "The relaxed crystal is itself among the listed phases, one from Alexandria.", "No moments survive from a start with parallel spins."], "on_the_method": {"known_error": "On compounds with a large volume per atom in our tests, it missed measured formation enthalpies by 0.06 eV per atom and volumes by 1.7% on average. Its competing phases and elements may have used any of our builds. Put on one zero, their energies agreed within 0.13 meV per atom in nine of ten, but about one magnetic run in fifty ended in another state."}}, "run_times": {"relaxation_and_ground_state": ["The learned potential PET-MAD, first guess at the structure, which DFT may not use (12 atoms): 17 s on 4 vCPUs (AMD EPYC).", "r²SCAN+rVV10 single point (12 atoms, 3×3×3 k-mesh, spin-polarised): 14 s on 4 vCPUs (AMD EPYC).", "r²SCAN+rVV10 single point, 2 runs (12 atoms, 80 k-points, light settings): 4 s and 11 s (spin-polarised) on 16 vCPUs.", "r²SCAN+rVV10 relaxation, 2 runs (12 atoms): 11 s (192 k-points, 2 steps) and 36 s (100 k-points, 5 steps) on 16 vCPUs.", "r²SCAN+rVV10 single point with band energies (12 atoms, 96 k-points, bands at 150 k-points): 35 s on 16 vCPUs (Intel Xeon).", "r²SCAN+rVV10 single point with density of states (12 atoms, 36 k-points, 288-point k-mesh for the density of states): 13 s on 16 vCPUs (AMD EPYC).", "r²SCAN+rVV10+SOC single point with density of states (12 atoms, 36 k-points, 288-point k-mesh for the density of states): 32 s on 16 vCPUs (AMD EPYC).", "Together these used 40 vCPU-minutes."]}}